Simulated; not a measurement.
{"formula": "CuAl", "space_group": "Pmma", "property": "phonon spectrum", "method": {"name": "harmonic phonons by finite displacements in r²SCAN", "program": "The DFT code for the forces and phonopy 4.13 for the interpolation, with our own scripts for the force constants and sums", "known_error": "In our tests on crystals that r²SCAN makes metals without moments, the entropy at 298 K was typically 2% from the measured one and at worst 13% too low (13 crystals), the highest optical frequency at Γ, without any longitudinal shift, typically 4% and at worst 14% (14), and the zone's boundary wasn't tested."}, "notes": ["The force constants are from frozen waves at 15 distinct wavevectors, on a superlattice that is at least 10 Å across.", "The electrons are smeared by 0.15 eV, which weakens any anomaly that comes from the Fermi surface.", "The sums over the modes are given whether or not the crystal survives to each temperature, and leave out anharmonicity, thermal expansion and the electrons' part.", "The k-points can move a metal's low modes far: in our tests a denser mesh raised one by half in one metal, and made a large imaginary one real in another.", "An instability that the Fermi surface causes between the calculated wavevectors could be missed, as could a weak one to a uniform strain.", "The Debye temperature is that of a Debye spectrum with the same mean frequency, and can lie far from the usual one, which rests on the sound waves.", "The dispersion's lines are in the reciprocal axes of the conventional cell, and run from Γ up to the wave that doubles the primitive cell. A point with * is interpolated, which is least sure for the lowest branches, and can make a real mode imaginary.", "Wavevectors q are in the reciprocal axes of the conventional cell."], "caution": "The crystal's structure or ground state is in some doubt; see the notes after the results.", "values": {"has_imaginary_modes": false, "highest_frequency_cm-1": 391, "optical_frequencies_at_gamma_cm-1": [112, 128, 138, 204, 228, 243, 260, 320, 328], "frequencies_at_zone_boundary_cm-1": {"q = (0, 0, 1/2)": [80, 92, 99, 131, 153, 163, 212, 215, 254, 260, 311, 319], "q = (1/2, 0, 0)": [105, 105, 118, 118, 159, 159, 213, 213, 248, 248, 330, 330], "q = (1/2, 0, 1/2)": [115, 115, 129, 129, 161, 161, 204, 204, 234, 234, 348, 348], "q = (0, 1/2, 1/2)": [117, 130, 141, 148, 156, 158, 202, 263, 295, 302, 380, 383], "q = (0, 1/2, 0)": [127, 132, 154, 154, 159, 165, 203, 226, 290, 293, 375, 391], "q = (1/2, 1/2, 0)": [131, 131, 148, 148, 153, 153, 240, 240, 312, 312, 382, 382], "q = (1/2, 1/2, 1/2)": [137, 137, 139, 139, 148, 148, 223, 223, 322, 322, 383, 383]}, "dispersion_cm-1": {"(ζ, 0, 0)": {"ζ = 0": [0, 0, 0, 112, 128, 138, 204, 228, 243, 260, 319, 328], "ζ = 1/8*": [29, 36, 60, 123, 127, 138, 205, 226, 244, 262, 320, 327], "ζ = 1/4*": [59, 69, 109, 124, 136, 142, 207, 223, 246, 263, 323, 325], "ζ = 3/8*": [85, 97, 117, 131, 144, 157, 209, 218, 244, 257, 327, 328], "ζ = 1/2": [105, 105, 118, 118, 159, 159, 213, 213, 248, 248, 330, 330]}, "(0, ζ, 0)": {"ζ = 0": [0, 0, 0, 112, 128, 138, 204, 228, 243, 260, 319, 328], "ζ = 1/8*": [48, 52, 88, 115, 131, 138, 237, 238, 255, 257, 315, 323], "ζ = 1/4": [89, 92, 126, 126, 144, 148, 226, 246, 302, 304, 312, 320], "ζ = 3/8*": [118, 120, 143, 144, 158, 160, 211, 233, 294, 299, 355, 372], "ζ = 1/2": [127, 132, 154, 154, 159, 165, 203, 226, 290, 293, 375, 391]}, "(0, 0, ζ)": {"ζ = 0": [0, 0, 0, 112, 128, 138, 204, 228, 243, 260, 319, 328], "ζ = 1/8*": [22, 32, 51, 113, 135, 138, 205, 227, 245, 261, 318, 327], "ζ = 1/4*": [45, 61, 99, 112, 137, 148, 206, 223, 251, 261, 314, 324], "ζ = 3/8*": [67, 83, 106, 134, 137, 159, 209, 219, 257, 258, 312, 320], "ζ = 1/2": [80, 92, 99, 131, 153, 163, 212, 215, 254, 260, 311, 319]}}, "density_of_states": {"bin_width_cm-1": 20, "percent_of_modes": [0, 0, 1, 1, 3, 7, 17, 20, 1, 0, 3, 9, 8, 3, 3, 10, 8, 2, 3, 1]}, "mean_frequency_cm-1": 209, "mean_frequency_by_element_cm-1": {"Cu": 145, "Al": 272}, "debye_temperature_of_the_mean_frequency_K": 400, "widest_gap_cm-1": 30, "branch_groups": [{"branches": 6, "range_cm-1": [0, 172], "kinetic_energy_percent": {"Cu": 90}}, {"branches": 6, "range_cm-1": [202, 391], "kinetic_energy_percent": {"Al": 90}}], "zero_point_energy_meV_per_atom": 38.8, "vibrational_free_energy_meV_per_atom": {"50 K": 39, "100 K": 36, "200 K": 22, "298 K": -3, "600 K": -120, "1000 K": -335}, "vibrational_entropy_J_per_K_mol_atoms": {"50 K": 1.8, "100 K": 7.9, "200 K": 19.7, "298 K": 28.3, "600 K": 44.9, "1000 K": 57.4}, "isochoric_heat_capacity_J_per_K_mol_atoms": {"50 K": 4.8, "100 K": 13.1, "200 K": 20.4, "298 K": 22.7, "600 K": 24.3, "1000 K": 24.7}, "isochoric_specific_heat_at_298_K_J_per_g_K": 0.501, "mean_on_site_force_constant_N_per_m": {"Cu": 87, "Al": 126}, "rms_displacement_along_one_axis_at_298_K_Å": {"Cu": 0.086, "Al": 0.08}, "rms_displacement_along_one_axis_at_0_K_Å": {"Cu": 0.045, "Al": 0.051}, "rms_displacement_by_axis_at_298_K_Å": {"Cu": {"a": 0.085, "b": 0.088, "c": 0.086}, "Al": {"a": 0.083, "b": 0.073, "c": 0.084}}}, "measured": ["Measured on CuAl (C2/m): heat capacity 48.2 J/(mol K) (298 K).", "Measured on CuAl (C2/m): heat capacity 48.2 J/(mol K), or 24.1 J/(K·mol of atoms) (298 K)."], "structure": {"cell": {"a": 4.291, "b": 2.718, "c": 4.456}, "sites": [["Cu", "2e", 0.25, 0, 0.1839], ["Al", "2f", 0.25, 0.5, 0.6958]], "relaxed_in": "r²SCAN", "starting_structure": "a calculated one from the Alexandria database"}, "ground_state": {"method": "r²SCAN", "program": "dft", "energy_above_hull_meV_per_atom": 36, "magnetic_order": "none"}, "notes_on_the_results": {"notes": ["The zone's boundary is listed only where a wave doubles the cell. The softest mode there has 63% of its kinetic energy on Cu and 37% on Al, and moves the atoms mostly along a. Al moves furthest.", "The remaining notes are on the crystal's structure and ground state.", "The crystal lies 36 meV per atom above another structure of this formula, a measured one (COD 9017528) in space group C2/m."]}, "run_times": {"this_property": ["r²SCAN single point (4 atoms, 3,072 k-points): 15 s on 4 vCPUs (AMD EPYC).", "r²SCAN single point, 42 runs: from 12 s (4 atoms, 3,072 k-points) to 2.7 min (16 atoms, 768 k-points) on 16 vCPUs, summing to 44 min.", "phonopy, phonon spectrum and thermal properties from given force constants (4 atoms): 1 s on 4 vCPUs (Intel Xeon).", "phonopy, phonon density of states from given force constants (4 atoms): 1 s on 4 vCPUs (Intel Xeon).", "phonopy, phonon dispersion from given force constants (4 atoms): 1 s on 4 vCPUs (Intel Xeon).", "Together these used 12 vCPU-hours."]}}